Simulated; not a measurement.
{"formula": "C7H4CoO2S", "space_group": "C2/c", "property": "one free layer's structure and bands, and the energy to peel it off the crystal", "method": {"name": "r²SCAN+rVV10, with HSE06 for the gap that is marked so", "program": "dft", "known_error": "Layers with moments or a Hubbard U are all but untested against measurement, and in our tests of r²SCAN+rVV10 on others its exfoliation energies lay within the wide scatter of measurements for three crystals and 35% under the one measurement for a fourth, the gaps of 11 monolayers were on average a fifth narrower than tunnelling spectra give on a substrate (which itself narrows them), and the ionisation energies of three dichalcogenides were within 0.15 eV of the usual values on a substrate, so that with the narrow gaps their affinities came out 0.4 to 0.6 eV too large, while wide-gap BN's ionisation energy was 1.5 eV too small. Those tests were all without HSE06."}, "notes": ["X lies along the layer's a, and Y along its b.", "The layer's values leave out spin–orbit coupling.", "The free layer keeps the order of spins that it has within the crystal, and no other was tried.", "The shortest contact between the crystal's layers is H–H.", "The layer was relaxed with about 14 Å of vacuum between its images, keeping its symmetry, and wasn't tested for distortions or unstable vibrations. Its cell is converged to about 0.3% by its stress, with any steps made between relaxations in fixed cells.", "The space group and the ground state are the bulk crystal's, as are the sizes of the errors in the later notes, though their warnings about the method hold for the layer too.", "The remaining notes are on the crystal's structure and ground state.", "Without a U, the gap in r²SCAN+rVV10 of a compound with moments on an open d shell can be several times too narrow.", "r²SCAN+rVV10 can choose the wrong magnetic order, or give one to a crystal that really has none."], "caution": "Some of these results are doubtful; see the notes after them.", "values": {"exfoliation_energy_meV_per_Å2": 9.8, "exfoliation_energy_meV_per_atom": 8, "layer_band_gap_eV": 1.34, "layer_gap_is_direct": false, "layer_least_direct_gap_eV": 1.44, "layer_valence_top_at": "X", "layer_conduction_bottom_at": "Γ", "layer_band_gap_hse06_eV": 3.18, "layer_ionisation_energy_eV": 4.0, "layer_electron_affinity_eV": 2.67, "layer_magnetic_order": "antiferromagnetic", "layer_thickness_between_outermost_nuclei_Å": 13.2, "layer_strain_when_freed_percent": {"least": 0.2, "greatest": 0.7}, "layer_spacing_in_the_crystal_Å": 13.55, "shortest_contact_between_layers_Å": 2.25}, "structure": {"free_layer": {"layer_group_in_its_standard_setting": "p2_1/b11", "cell": {"a": 6.576, "b": 7.632, "gamma": 90.0}, "columns": ["element", "x", "y", "height_Å", "moment_within_its_sphere_μB"], "atoms": [["Co", 0.4772, 0.8028, -0.724, 2.31], ["Co", 0.9772, 0.6972, -0.724, -2.31], ["Co", 0.0228, 0.3028, 0.724, 2.31], ["Co", 0.5228, 0.1972, 0.724, -2.31], ["H", 0.233, 0.9272, -6.601, 0.0], ["H", 0.733, 0.5728, -6.601, 0.0], ["H", 0.1738, 0.2338, -5.843, 0.0], ["H", 0.6738, 0.2662, -5.843, 0.0], ["H", 0.262, 0.6888, -4.935, 0.0], ["H", 0.762, 0.8112, -4.935, 0.0], ["H", 0.1493, 0.2976, -3.418, 0.0], ["H", 0.6493, 0.2024, -3.418, 0.0], ["H", 0.3507, 0.7976, 3.418, 0.0], ["H", 0.8507, 0.7024, 3.418, 0.0], ["H", 0.238, 0.1888, 4.935, 0.0], ["H", 0.738, 0.3112, 4.935, 0.0], ["H", 0.3262, 0.7338, 5.843, 0.0], ["H", 0.8262, 0.7662, 5.843, 0.0], ["H", 0.267, 0.4272, 6.601, 0.0], ["H", 0.767, 0.0728, 6.601, 0.0], ["C", 0.2222, 0.9573, -5.543, 0.0], ["C", 0.7222, 0.5427, -5.543, 0.0], ["C", 0.1889, 0.1286, -5.123, 0.0], ["C", 0.6889, 0.3714, -5.123, 0.0], ["C", 0.24, 0.8231, -4.613, 0.0], ["C", 0.74, 0.6769, -4.613, 0.0], ["C", 0.1747, 0.165, -3.767, 0.0], ["C", 0.6747, 0.335, -3.767, 0.0], ["C", 0.2286, 0.858, -3.245, 0.0], ["C", 0.7286, 0.642, -3.245, 0.0], ["C", 0.1976, 0.032, -2.821, 0.0], ["C", 0.6976, 0.468, -2.821, 0.0], ["C", 0.1899, 0.0852, -1.392, 0.0], ["C", 0.6899, 0.4148, -1.392, 0.0], ["C", 0.3101, 0.5852, 1.392, 0.0], ["C", 0.8101, 0.9148, 1.392, 0.0], ["C", 0.3024, 0.532, 2.821, 0.0], ["C", 0.8024, 0.968, 2.821, 0.0], ["C", 0.2714, 0.358, 3.245, 0.0], ["C", 0.7714, 0.142, 3.245, 0.0], ["C", 0.3252, 0.665, 3.767, 0.0], ["C", 0.8253, 0.835, 3.767, 0.0], ["C", 0.26, 0.323, 4.613, 0.0], ["C", 0.76, 0.1769, 4.613, 0.0], ["C", 0.3111, 0.6286, 5.123, 0.0], ["C", 0.8111, 0.8714, 5.123, 0.0], ["C", 0.2778, 0.4573, 5.543, 0.0], ["C", 0.7778, 0.0427, 5.543, 0.0], ["O", 0.0602, 0.1984, -1.064, 0.03], ["O", 0.5602, 0.3016, -1.064, -0.03], ["O", 0.3168, 0.0211, -0.555, 0.03], ["O", 0.8168, 0.4789, -0.555, -0.03], ["O", 0.1832, 0.5211, 0.555, 0.03], ["O", 0.6832, 0.9789, 0.555, -0.03], ["O", 0.4398, 0.6984, 1.064, 0.03], ["O", 0.9398, 0.8016, 1.064, -0.03], ["S", 0.2445, 0.677, -2.136, 0.0], ["S", 0.7444, 0.823, -2.136, 0.0], ["S", 0.2555, 0.177, 2.136, 0.0], ["S", 0.7556, 0.323, 2.136, 0.0]], "relaxed_in": "r²SCAN+rVV10"}, "bulk_crystal": {"cell": {"a": 27.707, "b": 7.582, "c": 6.563, "beta": 101.92}, "sites": [["Co", "8f", 0.2228, 0.0529, 0.496], ["H", "8f", 0.0064, 0.185, 0.5445], ["H", "8f", 0.0351, 0.4908, 0.6397], ["H", "8f", 0.0676, 0.0572, 0.067], ["H", "8f", 0.1247, 0.4484, 0.246], ["C", "8f", 0.0455, 0.2134, 0.5916], ["C", "8f", 0.0614, 0.3844, 0.6449], ["C", "8f", 0.0796, 0.0773, 0.6028], ["C", "8f", 0.1115, 0.419, 0.7055], ["C", "8f", 0.1301, 0.1102, 0.6625], ["C", "8f", 0.1461, 0.2844, 0.7111], ["C", "8f", 0.1989, 0.3358, 0.7667], ["O", "8f", 0.2112, 0.4485, 0.9083], ["O", "8f", 0.2298, 0.2706, 0.6666], ["S", "8f", 0.1705, 0.0735, 0.1829]], "relaxed_in": "r²SCAN+rVV10", "starting_structure": "a measured one from the Crystallography Open Database"}}, "ground_state": {"method": "r²SCAN+rVV10", "program": "dft", "energy_above_hull_meV_per_atom": 228, "magnetic_order": "antiferromagnetic"}, "notes_on_the_results": {"notes": ["Where the edges lie is less sure than the gap, since other valleys may come close.", "In HSE06, by the DFT code, at the same positions and without spin–orbit coupling, the layer's gap is 3.18 eV. The crystal's gap in HSE06 is 3.11 eV."]}, "run_times": {"this_property": ["r²SCAN+rVV10 single point, 12 runs (60 atoms, spin-polarised): from 31 s (12 k-points, cell with vacuum) to 46 s (24 k-points) on 16 vCPUs (AMD EPYC), summing to 8.2 min.", "r²SCAN+rVV10 relaxation in a fixed cell, 7 runs (60 atoms, spin-polarised): from 61 s (12 k-points, cell with vacuum, 5 steps) to 2.0 min (12 k-points, cell with vacuum, 9 steps) on 16 vCPUs (AMD EPYC), summing to 10 min.", "r²SCAN+rVV10 single point with band energies, 3 runs (60 atoms, 12 k-points, spin-polarised, cell with vacuum): from 1.8 min (bands at 20 k-points) to 2.6 min (bands at 40 k-points) on 16 vCPUs (AMD EPYC), summing to 6.5 min.", "HSE06 single point with band energies, 2 runs (60 atoms, spin-polarised): 85 s (12 k-points, bands at 2 k-points) and 2.5 min (9 k-points, bands at 3 k-points, cell with vacuum) on 32 vCPUs (AMD EPYC).", "Together these used 8.7 vCPU-hours."]}}